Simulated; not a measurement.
{"formula": "Pd5Pt2Cu4", "space_group": "C2/m", "property": "plasma frequency and Fermi velocity", "method": {"name": "r²SCAN", "program": "The DFT code and BoltzTraP2 26.3.1", "known_error": "In our tests on 28 metals, its plasma frequencies missed the measured ones by 13% in the median and were mostly too high, most of all in the magnets Fe and FeSn, at 1.7 and 2.6 times the measured."}, "notes": ["The sums over the Fermi surface are at 300 K, without spin–orbit coupling. The plasma frequency is Drude's, unscreened. All electrons are taken to have one mean free path λ, which isn't calculated. Correlations that make electrons heavier are left out."], "caution": "Some of these results are doubtful; see the notes after them.", "values": {"plasma_frequency_eV": 3.42, "rms_fermi_velocity_1e5_m_per_s": 2.56, "resistivity_times_mean_free_path_1e-16_ohm_m2": 13.1, "lowest_plasma_frequency_eV": 2.82, "highest_plasma_frequency_eV": 3.84, "resistivity_times_mean_free_path_along_best_axis_1e-16_ohm_m2": 11.0, "resistivity_times_mean_free_path_along_worst_axis_1e-16_ohm_m2": 17.2}, "structure": {"cell": {"a": 8.55, "b": 3.85, "c": 9.556, "beta": 104.3}, "sites": [["Pd", "2a", 0, 0, 0], ["Pd", "4i", 0.2751, 0, 0.9061], ["Pd", "4i", 0.3604, 0, 0.5509], ["Pt", "4i", 0.0835, 0, 0.6425], ["Cu", "4i", 0.1879, 0, 0.2707], ["Cu", "4i", 0.4533, 0, 0.1804]], "relaxed_in": "r²SCAN", "starting_structure": "a calculated one from the Alexandria database"}, "ground_state": {"method": "r²SCAN", "program": "dft", "energy_above_hull_meV_per_atom": 30, "magnetic_order": "none"}, "notes_on_the_results": {"notes": ["The plasma frequency is 3.84 eV at 2° from c, 3.52 along b and 2.82 at 2° from the normal to the bc plane, with a root mean square of 3.42. On their own k-mesh, these sums have 0.95 states per eV and atom at the Fermi level.", "The resistivity times λ is 11.0 × 10⁻¹⁶ Ω m² at 6° from c, 12.5 along b and 17.2 at 6° from the normal to the bc plane, with a harmonic mean of 13.1.", "A check of the slopes at some points suggests that the interpolation makes the plasma frequency about 6% too low."]}, "run_times": {"this_property": ["r²SCAN single point with band energies, 23 runs (11 atoms, 300 k-points): from 15 s (bands at 148 k-points) to 40 s (bands at 722 k-points) on 16 vCPUs, summing to 12 min.", "BoltzTraP2, band interpolation and Boltzmann transport, 4 runs (11 atoms): from 7 s (9 bands, 148 irreducible k-points) to 46 s (10 bands, 2,984 irreducible k-points) on 4 vCPUs (Intel Xeon), summing to 72 s.", "BoltzTraP2, band interpolation and Boltzmann transport (11 atoms, 10 bands, 7,948 irreducible k-points): 3.5 min on 32 vCPUs (AMD EPYC).", "Together these used 5.1 vCPU-hours."]}}